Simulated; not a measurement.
{"formula": "Au2TiAl", "space_group": "Fm-3m", "property": "vacancy", "of": {"defect": "Al vacancy", "ends_as": "Ti on Al's site beside a vacancy of Ti", "charge": 0}, "method": {"name": "r²SCAN supercell, relaxed in a fixed cell", "program": "dft", "known_error": "In 25 pure metals the vacancy's energy was 0.3 eV from the measured one on average and up to 1.1 eV off; no alloy or metallic compound was checked, and of magnetic compounds only two oxides, whose O vacancies were 0.3 and 0.9 eV too high."}, "notes": ["Those differ slightly, which adds to the error of any difference between the runs, and can by itself fail a check.", "It is in a supercell of 64 atoms that repeats every 11.1 Å.", "In the compound the chemical potential of Al is at most its element's, and wherever it is lower, the vacancy costs less by as much.", "The values leave out spin–orbit coupling."], "caution": "Some of these results are doubtful; see the notes after them.", "values": {"formation_energy_with_its_atom_put_in_its_element_eV": 0.85, "the_same_with_no_atom_moved_eV": 1.52, "element_as": "fcc Al (space group Fm-3m)", "change_of_net_moment_muB": null}, "structure": {"cell": {"a": 6.412}, "sites": [["Au", "8c", 0.25, 0.25, 0.25], ["Ti", "4a", 0, 0, 0], ["Al", "4b", 0.5, 0.5, 0.5]], "relaxed_in": "r²SCAN", "starting_structure": "a calculated one from the Materials Project"}, "ground_state": {"method": "r²SCAN", "program": "dft", "energy_above_hull_meV_per_atom": 41, "magnetic_order": "none"}, "notes_on_the_results": {"notes": ["The energy with no atom moved is rough, since it adds the gain by relaxing as found on the relaxation's coarser k-points.", "Relaxing moves the nearest atoms: 8 Au by between 0.09 Å inwards and 0.30 Å outwards; 6 Ti by 0.20 to 3.05 Å inwards. One Ti atom moves into the empty site and leaves its own, so the defect is an antisite beside a vacancy of Ti. The distances that shorten by 0.4 Å or more, to under 3.6 Å, are 1 Ti–Ti from 6.41 to 2.78 Å, 4 Ti–Ti from 4.53 to 3.01 Å, 2 Au–Ti from 5.32 to 2.82 Å, 2 Au–Ti from 5.32 to 2.99 Å and 1 Au–Au from 4.53 to 3.54 Å.", "A learned potential (PET-OMat) gave DFT its first guess, and found no other low minimum by pushing the atoms around this vacancy. The potential also relaxed nearby atoms of other elements into the empty site. Only its lowest result was a further starting structure for DFT, with one Ti moved in from 3.2 Å away. That led to the lowest form. A form with the site still empty could persist behind a barrier, which wasn't calculated. Such a search can miss a still lower form. Also relaxed: the same site from its first guess, 0.50 eV higher (its largest move is Au's 0.16 Å).", "It came out with a moment of 2.9 μB, which isn't settled, since r²SCAN gives false moments to some non-magnetic metals."]}, "run_times": {"this_property": ["The learned potential PET-OMat, relaxations of a supercell with a vacancy (63 atoms, 1 defect position): 23 s on 16 vCPUs (AMD EPYC).", "r²SCAN relaxation in a fixed cell (63 atoms, 3×3×3 k-mesh, 4 steps): 25 s on 16 vCPUs (Intel Xeon).", "r²SCAN single point, 3 runs (63 atoms): from 46 s (6×6×6 k-mesh) to 58 s (3×3×3 k-mesh, spin-polarised) on 16 vCPUs (Intel Xeon), summing to 2.7 min.", "r²SCAN single point, 4 runs: from 2 s (4 atoms, 432 k-points) to 8.9 min (63 atoms, 3×3×3 k-mesh, spin-polarised) on 4 vCPUs, summing to 18 min.", "r²SCAN single point, 4 runs: from 15 s (63 atoms, 3×3×3 k-mesh) to 6.3 min (63 atoms, 3×3×3 k-mesh, spin-polarised) on 16 vCPUs, summing to 18 min.", "r²SCAN single point (63 atoms, 6×6×6 k-mesh, spin-polarised): 18 min on 32 vCPUs (Intel Xeon).", "r²SCAN relaxation in a fixed cell, 2 runs (3×3×3 k-mesh): 8.7 min (63 atoms, 8 steps) and 15 min (64 atoms, 5 steps) on 4 vCPUs (Intel Xeon).", "r²SCAN relaxation in a fixed cell (63 atoms, 3×3×3 k-mesh, spin-polarised, 7 steps): 14 min on 16 vCPUs (Intel Xeon).", "r²SCAN single point (63 atoms, 3×3×3 k-mesh, spin-polarised): 21 min on 16 vCPUs (Intel Xeon).", "Together these used 28 vCPU-hours.", "Its runs, timed or not, include those on the perfect crystal, but not any shared ones behind its element's energy.", "Besides those, the learned potential PET-OMat, relaxations with an atom of another element moved into the empty site: 5 min on 16 vCPUs (AMD EPYC), for 64 vacancies at once."]}}